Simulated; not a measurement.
{"formula": "La5Nb2O12", "space_group": "C2/m", "property": "infrared spectrum", "method": {"name": "r²SCAN, from the harmonic vibrations at Γ and the Born charges, with those charges from Berry phases, and with the electronic permittivity in HSE06", "program": "dft", "known_error": "In our tests of r²SCAN on 200 measured infrared and Raman lines of 41 crystals, half of the frequencies were within 1.6% and nine in ten within 7%, soft ones worst, but no intensity was compared with a measurement; none of those tests was on a magnet."}, "notes": ["In our tests HSE06's electronic permittivity was 5% below the measured one in MnO, and 7 to 25% below PBEsol+U's in four oxides.", "By symmetry, the optical modes are 15Ag + 12Bg, seen in Raman spectra alone; and 11Au + 16Bu, seen in infrared spectra alone.", "The magnetic order has less symmetry than the atoms, and the modes are averaged over its domains, so any splitting that it causes is left out.", "The lines are at their harmonic, transverse frequencies. Stability away from Γ wasn't calculated. Intensities are areas, averaged over directions and for a mole of the formula as it's written. A relative one has the largest as 100, and is null where symmetry forbids the line. Brackets give the direction of the field that is absorbed. Only the main shares of the kinetic energy are given. A line with no motion named may still stretch bonds.", "The remaining notes are on the crystal's structure and ground state.", "r²SCAN can choose the wrong magnetic order, or give one to a crystal that really has none."], "caution": "The crystal's structure or ground state is in some doubt; see the notes after the results.", "values": {"infrared_active_lines": 27, "strongest_line_cm-1": 216, "its_intensity_km_per_mol": 3174, "total_intensity_km_per_mol": 20378, "highest_polar_longitudinal_frequency_cm-1": 712, "lines": [{"frequency_cm-1": 85, "symmetry": "Au (∥ b)", "relative_intensity": 0, "raman_active": false, "kinetic_energy": "Nb 59%, La 30%"}, {"frequency_cm-1": 92, "symmetry": "Bu (⊥ b)", "relative_intensity": 0, "raman_active": false, "kinetic_energy": "La 77%, Nb 18%"}, {"frequency_cm-1": 102, "symmetry": "Bg", "relative_intensity": null, "raman_active": true, "kinetic_energy": "La 64%, Nb 33%"}, {"frequency_cm-1": 106, "symmetry": "Ag", "relative_intensity": null, "raman_active": true, "kinetic_energy": "La 98%"}, {"frequency_cm-1": 118, "symmetry": "Au (∥ b)", "relative_intensity": 2, "raman_active": false, "kinetic_energy": "La 95%"}, {"frequency_cm-1": 119, "symmetry": "Bu (⊥ b)", "relative_intensity": 0, "raman_active": false, "kinetic_energy": "La 92%"}, {"frequency_cm-1": 131, "symmetry": "Bu (⊥ b)", "relative_intensity": 4, "raman_active": false, "kinetic_energy": "La 86%"}, {"frequency_cm-1": 132, "symmetry": "Au (∥ b)", "relative_intensity": 3, "raman_active": false, "kinetic_energy": "La 88%"}, {"frequency_cm-1": 133, "symmetry": "Ag", "relative_intensity": null, "raman_active": true, "kinetic_energy": "La 98%"}, {"frequency_cm-1": 137, "symmetry": "Bg", "relative_intensity": null, "raman_active": true, "kinetic_energy": "Nb 70%, La 27%"}, {"frequency_cm-1": 142, "symmetry": "Ag", "relative_intensity": null, "raman_active": true, "kinetic_energy": "La 95%"}, {"frequency_cm-1": 159, "symmetry": "Bu (⊥ b)", "relative_intensity": 7, "raman_active": false, "kinetic_energy": "O 51%, La 40%"}, {"frequency_cm-1": 167, "symmetry": "Bg", "relative_intensity": null, "raman_active": true, "kinetic_energy": "La 74%, Nb 23%"}, {"frequency_cm-1": 175, "symmetry": "Bu (⊥ b)", "relative_intensity": 24, "raman_active": false, "kinetic_energy": "La 57%, O 25%, Nb 18%"}, {"frequency_cm-1": 183, "symmetry": "Ag", "relative_intensity": null, "raman_active": true, "kinetic_energy": "La 54%, O 45%"}, {"frequency_cm-1": 200, "symmetry": "Bu (⊥ b)", "relative_intensity": 43, "raman_active": false, "kinetic_energy": "La 70%, O 21%"}, {"frequency_cm-1": 206, "symmetry": "Ag", "relative_intensity": null, "raman_active": true, "kinetic_energy": "O 59%, La 40%"}, {"frequency_cm-1": 207, "symmetry": "Bg", "relative_intensity": null, "raman_active": true, "kinetic_energy": "O 95%"}, {"frequency_cm-1": 216, "symmetry": "Au (∥ b)", "relative_intensity": 100, "raman_active": false, "kinetic_energy": "O 79%", "motion": "stretches Nb–O"}, {"frequency_cm-1": 236, "symmetry": "Bg", "relative_intensity": null, "raman_active": true, "kinetic_energy": "Nb 39%, O 34%, La 27%"}, {"frequency_cm-1": 244, "symmetry": "Au (∥ b)", "relative_intensity": 11, "raman_active": false, "kinetic_energy": "O 99%"}, {"frequency_cm-1": 267, "symmetry": "Bu (⊥ b)", "relative_intensity": 5, "raman_active": false, "kinetic_energy": "O 71%"}, {"frequency_cm-1": 268, "symmetry": "Au (∥ b)", "relative_intensity": 8, "raman_active": false, "kinetic_energy": "O 99%"}, {"frequency_cm-1": 269, "symmetry": "Bg", "relative_intensity": null, "raman_active": true, "kinetic_energy": "O 95%"}, {"frequency_cm-1": 274, "symmetry": "Au (∥ b)", "relative_intensity": 40, "raman_active": false, "kinetic_energy": "O 93%"}, {"frequency_cm-1": 275, "symmetry": "Bu (⊥ b)", "relative_intensity": 65, "raman_active": false, "kinetic_energy": "O 81%"}, {"frequency_cm-1": 279, "symmetry": "Ag", "relative_intensity": null, "raman_active": true, "kinetic_energy": "Nb 55%, O 39%"}, {"frequency_cm-1": 287, "symmetry": "Bu (⊥ b)", "relative_intensity": 51, "raman_active": false, "kinetic_energy": "O 71%, La 23%"}, {"frequency_cm-1": 301, "symmetry": "Au (∥ b)", "relative_intensity": 0, "raman_active": false, "kinetic_energy": "O 100%"}, {"frequency_cm-1": 308, "symmetry": "Bg", "relative_intensity": null, "raman_active": true, "kinetic_energy": "O 99%"}, {"frequency_cm-1": 310, "symmetry": "Bg", "relative_intensity": null, "raman_active": true, "kinetic_energy": "O 89%"}, {"frequency_cm-1": 317, "symmetry": "Ag", "relative_intensity": null, "raman_active": true, "kinetic_energy": "O 94%"}, {"frequency_cm-1": 330, "symmetry": "Bg", "relative_intensity": null, "raman_active": true, "kinetic_energy": "O 98%"}, {"frequency_cm-1": 333, "symmetry": "Ag", "relative_intensity": null, "raman_active": true, "kinetic_energy": "O 98%"}, {"frequency_cm-1": 336, "symmetry": "Au (∥ b)", "relative_intensity": 7, "raman_active": false, "kinetic_energy": "O 98%"}, {"frequency_cm-1": 346, "symmetry": "Bu (⊥ b)", "relative_intensity": 47, "raman_active": false, "kinetic_energy": "O 85%"}, {"frequency_cm-1": 376, "symmetry": "Au (∥ b)", "relative_intensity": 43, "raman_active": false, "kinetic_energy": "O 99%", "motion": "stretches Nb–O"}, {"frequency_cm-1": 385, "symmetry": "Bu (⊥ b)", "relative_intensity": 11, "raman_active": false, "kinetic_energy": "O 97%"}, {"frequency_cm-1": 386, "symmetry": "Ag", "relative_intensity": null, "raman_active": true, "kinetic_energy": "O 86%"}, {"frequency_cm-1": 389, "symmetry": "Ag", "relative_intensity": null, "raman_active": true, "kinetic_energy": "O 86%"}, {"frequency_cm-1": 407, "symmetry": "Bg", "relative_intensity": null, "raman_active": true, "kinetic_energy": "O 100%", "motion": "stretches Nb–O"}, {"frequency_cm-1": 411, "symmetry": "Bu (⊥ b)", "relative_intensity": 14, "raman_active": false, "kinetic_energy": "O 93%"}, {"frequency_cm-1": 425, "symmetry": "Bg", "relative_intensity": null, "raman_active": true, "kinetic_energy": "O 97%", "motion": "stretches Nb–O"}, {"frequency_cm-1": 425, "symmetry": "Bu (⊥ b)", "relative_intensity": 36, "raman_active": false, "kinetic_energy": "O 90%", "motion": "stretches Nb–O"}, {"frequency_cm-1": 435, "symmetry": "Ag", "relative_intensity": null, "raman_active": true, "kinetic_energy": "O 99%"}, {"frequency_cm-1": 454, "symmetry": "Ag", "relative_intensity": null, "raman_active": true, "kinetic_energy": "O 95%", "motion": "stretches Nb–O"}, {"frequency_cm-1": 500, "symmetry": "Ag", "relative_intensity": null, "raman_active": true, "kinetic_energy": "O 99%"}, {"frequency_cm-1": 515, "symmetry": "Bg", "relative_intensity": null, "raman_active": true, "kinetic_energy": "O 85%", "motion": "stretches Nb–O"}, {"frequency_cm-1": 519, "symmetry": "Bu (⊥ b)", "relative_intensity": 44, "raman_active": false, "kinetic_energy": "O 88%"}, {"frequency_cm-1": 551, "symmetry": "Bu (⊥ b)", "relative_intensity": 23, "raman_active": false, "kinetic_energy": "O 97%"}, {"frequency_cm-1": 596, "symmetry": "Bu (⊥ b)", "relative_intensity": 40, "raman_active": false, "kinetic_energy": "O 80%, Nb 19%", "motion": "stretches Nb–O"}, {"frequency_cm-1": 610, "symmetry": "Au (∥ b)", "relative_intensity": 11, "raman_active": false, "kinetic_energy": "O 100%", "motion": "stretches Nb–O"}, {"frequency_cm-1": 616, "symmetry": "Ag", "relative_intensity": null, "raman_active": true, "kinetic_energy": "O 95%", "motion": "stretches Nb–O"}, {"frequency_cm-1": 711, "symmetry": "Ag", "relative_intensity": null, "raman_active": true, "kinetic_energy": "O 100%", "motion": "stretches Nb–O"}]}, "structure": {"cell": {"a": 12.963, "b": 6.119, "c": 7.856, "beta": 107.49}, "sites": [["La", "2a", 0, 0, 0], ["La", "4i", 0.3078, 0, 0.1408], ["La", "4i", 0.3084, 0, 0.6691], ["Nb", "4h", 0, 0.2334, 0.5], ["O", "4i", 0.0016, 0, 0.6853], ["O", "4i", 0.4989, 0, 0.6722], ["O", "8j", 0.1561, 0.2495, 0.0789], ["O", "8j", 0.1577, 0.261, 0.5776]], "relaxed_in": "r²SCAN", "starting_structure": "a calculated one from the Alexandria database"}, "ground_state": {"method": "r²SCAN", "program": "dft", "energy_above_hull_meV_per_atom": 13, "magnetic_order": "antiferromagnetic"}, "notes_on_the_results": {"notes": ["The Born charges, as means over directions and each element's atoms, are 4.20 for La, 5.03 for Nb and −2.59 for O.", "The remaining notes are on the crystal's structure and ground state.", "Where a spin is spread over several atoms, as here, the gap in r²SCAN was typically about half of HSE06's in our tests."]}, "run_times": {"this_property": ["r²SCAN finite-difference Γ-point phonons with their ground state (38 atoms, 48 k-points, spin-polarised): 2.1 h on 16 vCPUs (AMD EPYC).", "r²SCAN single point with Berry-phase polarisation, 58 runs (38 atoms, 96 k-points, spin-polarised): 6.0 to 12 min each on 16 vCPUs (AMD EPYC), summing to 9.3 h.", "HSE06 single point (38 atoms, 18 k-points, spin-polarised): 24 min on 16 vCPUs (AMD EPYC).", "HSE06 DFPT permittivity and Born charges with their ground state (38 atoms, 18 k-points, spin-polarised): 56 min on 32 vCPUs (AMD EPYC).", "Together these used 219 vCPU-hours."]}}